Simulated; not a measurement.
{"formula": "Rb2YF5", "space_group": "Pnma", "property": "relaxed structure and formation energy", "method": {"name": "r²SCAN", "program": "dft", "known_error": "On oxides and halides in our tests, it missed measured formation enthalpies by 0.07 eV per atom and volumes by 1% on average. Its competing phases and elements may have used any of our builds. Put on one zero, their energies agreed within 0.13 meV per atom in nine of ten, but about one magnetic run in fifty ended in another state."}, "notes": ["A learned potential took the relaxation's first steps, and DFT finished it. No distortion of lower symmetry was looked for, except any that an order of spins or orbitals brings, so the crystal may be unstable against one.", "The hull is built from a list of measured and predicted phases of these elements, in the same method. Most of those were relaxed by a learned potential and then loosely by DFT, which in a few left the potential's cell as it was.", "In our tests the cohesive energies of 22 transition metals missed by 0.4 eV per atom on average, and a compound carries its elements' errors in proportion.", "A label such as F1 counts that element's sites, in the structure's order.", "The formation energy is relative to bcc Rb, hcp Y (ferromagnetic in r²SCAN, unlike the real metal; the moments lower that metal by about 40 meV per Y atom) and F₂ molecules.", "Our list of phases has no other structure of this formula, so none was compared.", "The gap of a halide in r²SCAN is typically 25 to 35% too narrow, by our tests."], "values": {"formation_energy_eV_per_atom": -3.746, "energy_above_hull_meV_per_atom": 0, "cohesive_energy_eV_per_atom": 5.0, "band_gap_eV": 7.6, "gap_is_direct": false, "least_direct_gap_eV": 7.65, "density_g_per_cm3": 4.15, "volume_Å3_per_atom": 17.76, "magnetic_order": "none", "dimensions_of_bonding": 3, "is_polar": false, "nearest_neighbours_Å": {"Y–F": 2.18, "Rb–F": 2.75}, "neighbours": {"Rb": "9 F (8 at 2.75 to 3.03 and 1 at 3.46 Å)", "Y": "7 F at 2.18 to 2.31 Å", "F1": "1 Y at 2.18 Å and 4 Rb (2 at 2.75 and 2 at 2.86 Å)", "F2": "1 Y at 2.18 Å and 4 Rb (2 at 2.86 and 2 at 2.96 Å)", "F3": "1 Y at 2.19 Å and 4 Rb (2 at 2.77 and 2 at 2.83 Å)", "F4": "2 Y at 2.27 and 2.31 Å (111° apart) and 3 Rb (1 at 2.94, 1 at 3.03 and 1 at 3.46 Å)"}, "shortest_distances_of_other_pairs_Å": {"Rb–Rb": 3.65, "Y–Y": 3.78, "Rb–Y": 3.84}, "lowest_mixture_of_other_formulas": [{"formula": "Rb3YF6", "space_group": "P2_1/c", "share_of_atoms": 0.781, "formation_energy_eV_per_atom": -3.561, "structure_is_by_analogy": true}, {"formula": "RbY3F10", "space_group": "P6_3mc", "share_of_atoms": 0.219, "formation_energy_eV_per_atom": -4.303}], "energy_above_that_mixture_meV_per_atom": -22}, "structure": {"cell": {"a": 11.257, "b": 7.383, "c": 6.839}, "sites": [["Rb", "8d", 0.1702, 0.0031, 0.04], ["Y", "4c", 0.0025, 0.25, 0.56], ["F", "4c", 0.0152, 0.25, 0.8785], ["F", "4c", 0.1631, 0.25, 0.3808], ["F", "4c", 0.3156, 0.25, 0.8501], ["F", "8d", 0.0694, 0.5353, 0.6452]], "relaxed_in": "r²SCAN", "before_relaxation": {"source": "a guess, made by putting other elements into another crystal's structure, and relaxing or resizing it with learned potentials", "space_group": "Pnma", "cell": {"a": 11.248, "b": 7.365, "c": 6.85}, "sites": [["Rb", "8d", 0.1706, 0.0031, 0.0395], ["Y", "4c", 0.0028, 0.25, 0.5607], ["F", "4c", 0.016, 0.25, 0.8788], ["F", "4c", 0.1632, 0.25, 0.3809], ["F", "4c", 0.316, 0.25, 0.848], ["F", "8d", 0.0701, 0.536, 0.6456]]}}, "notes_on_the_results": {"notes": ["Through its 7 F, Y shares edges with 2 Y. That count leaves out Rb.", "The relaxed crystal is itself among the listed phases, one built by analogy with a form of Rb₂SmBr₅.", "No moments survive from a start with parallel spins.", "The band gap is indirect, from the zone-boundary point k = (0, 0.5, 0.5) to Γ. The least direct gap lies at Γ. Here k is in the reciprocal axes of the conventional cell."]}, "run_times": {"relaxation_and_ground_state": ["The learned potential PET-MAD, first guess at the structure, which DFT may not use (32 atoms): 11 s on 4 vCPUs (AMD EPYC).", "r²SCAN single point (32 atoms, 18 k-points, spin-polarised): 20 s on 4 vCPUs (Intel Xeon).", "r²SCAN single point (32 atoms, 90 k-points): 22 s on 16 vCPUs (Intel Xeon).", "r²SCAN relaxation (32 atoms, 18 k-points, 5 steps): 16 s on 16 vCPUs (Intel Xeon).", "r²SCAN single point with band energies, 2 runs (32 atoms, 18 k-points): 14 s (bands at 16 k-points) and 22 s (bands at 55 k-points) on 16 vCPUs (Intel Xeon).", "Together these used 22 vCPU-minutes."]}}